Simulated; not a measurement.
{"formula": "Fr2CoSiO4", "space_group": "Cmc2_1", "property": "relaxed structure and formation energy", "method": {"name": "r²SCAN+U (U = 2.3 eV on Co)", "program": "dft", "known_error": "On oxides and halides with a U in our tests, it missed measured formation enthalpies by 0.03 eV per atom and volumes by 1% on average."}, "notes": ["DFT took every step of the relaxation. No distortion of lower symmetry was looked for, except any that an order of spins or orbitals brings, so the crystal may be unstable against one.", "The values with spin–orbit coupling rest on a further run, with no atom moved and the spins started along c. All the others leave it out.", "The hull is built from a list of measured and predicted phases of these elements, in the same method. Most of those were relaxed by a learned potential and then loosely by DFT, which in a few left the potential's cell as it was.", "The energies of the metals with a U, and of O₂, F₂ and Cl₂, each have a shift that is fitted to measured formation enthalpies.", "A label such as Fr1 counts that element's sites, in the structure's order.", "Our list of phases has no other structure of this formula, so none was compared.", "Nearly all the compounds of Fr from which the hull is built are copies of like elements' compounds, so a missing competing phase is likelier than usual.", "Francium has no stable isotope, so this crystal is radioactive.", "Its gap is called direct or indirect in the zone of the magnetic cell, which is twice as large as the crystal's primitive cell and folds its bands.", "In our tests on oxides, the gap in r²SCAN with a U missed measured ones by 0.5 eV on average, and was about as often too wide as too narrow.", "r²SCAN+U can choose the wrong magnetic order, or give one to a crystal that really has none."], "caution": "Some of these results are doubtful; see the notes after them.", "structure": {"cell": {"a": 5.902, "b": 12.839, "c": 8.259}, "sites": [["Fr", "4a", 0, 0.0779, 0], ["Fr", "4a", 0, 0.406, 0.144], ["Co", "4a", 0, 0.2093, 0.4204], ["Si", "4a", 0, 0.2982, 0.7068], ["O", "4a", 0, 0.173, 0.6597], ["O", "4a", 0, 0.3526, 0.5253], ["O", "8b", 0.2262, 0.3326, 0.8077]], "relaxed_in": "r²SCAN+U (U = 2.3 eV on Co)", "before_relaxation": {"source": "a guess, made by putting other elements into another crystal's structure, with its cell estimated from like compounds, by learned potentials and a fit to DFT's volumes", "space_group": "Cmc2_1", "cell": {"a": 5.943, "b": 12.687, "c": 8.321}, "sites": [["Fr", "4a", 0, 0.0736, 0], ["Fr", "4a", 0, 0.4079, 0.1489], ["Co", "4a", 0, 0.2058, 0.4213], ["Si", "4a", 0, 0.302, 0.7089], ["O", "4a", 0, 0.1723, 0.6671], ["O", "4a", 0, 0.3539, 0.5219], ["O", "8b", 0.2286, 0.3414, 0.8095]]}}, "values": {"formation_energy_eV_per_atom": -2.206, "energy_above_hull_meV_per_atom": 0, "band_gap_eV": 3.13, "gap_is_direct": false, "least_direct_gap_eV": 3.15, "density_g_per_cm3": 6.34, "volume_Å3_per_atom": 19.56, "magnetic_order": "antiferromagnetic", "kind_of_order_is_decided_in_this_method": true, "net_moment_μB_per_formula_unit": 0.0, "formation_energy_with_spin_orbit_eV_per_atom": -2.209, "band_gap_with_spin_orbit_eV": 3.14, "dimensions_of_bonding": 3, "is_polar": true, "nearest_neighbours_Å": {"Si–O": 1.63, "Co–O": 1.94, "Fr–O": 3.06}, "neighbours": {"Fr1": "10 O at 3.06 to 3.88 Å, 3 Si (1 at 3.72 and 2 at 3.76 Å), 2 Co at 3.75 and 3.86 Å and 2 Fr at 3.87 Å [2 more O at 4.55 Å]", "Fr2": "10 O (6 at 3.12 to 3.25 and 4 at 3.72 to 3.86 Å), 3 Co (1 at 3.40 and 2 at 3.78 Å), 4 Si (1 at 3.83, 1 at 3.87 and 2 at 3.98 Å) and 2 Fr at 3.87 Å [2 more O at 4.55 Å]", "Co": "4 O (2 at 1.94 and 2 at 2.03 Å) [CoO₄, with angles of 78, 113, 114 and 117°]", "Si": "4 O (2 at 1.63 and 2 at 1.65 Å) [SiO₄ tetrahedron, angles 101 to 112°]", "O1 and O2": "1 Si at 1.65 Å, 1 Co at 2.03 Å (Si–O–Co 90°) and 4 Fr at 3.06 to 3.48 Å", "O3": "1 Si at 1.63 Å, 1 Co at 1.94 Å (Si–O–Co 148°) and 6 Fr (2 at 3.22 and 4 at 3.72 to 3.88 Å)"}, "shortest_distances_of_other_pairs_Å": {"Co–Si": 2.63}, "lowest_mixture_of_other_formulas": [{"formula": "Fr2SiO3", "space_group": "P2_1/c", "share_of_atoms": 0.75, "formation_energy_eV_per_atom": -2.495, "structure_is_by_analogy": true}, {"formula": "CoO", "space_group": "P6_3mc", "share_of_atoms": 0.25, "formation_energy_eV_per_atom": -1.233, "structure_is_from": "the Materials Project"}], "energy_above_that_mixture_meV_per_atom": -27}, "notes_on_the_results": {"notes": ["Through its 4 O, Co shares an edge with 1 Si, and corners with 2 Si. Through its 4 O, Si shares an edge with 1 Co, and corners with 2 Co. That count leaves out Fr.", "The formation energy is relative to bcc Fr (a calculated form, as the solid has never been made), Co's fitted energy, diamond Si and O₂'s fitted energy.", "The CoO in the mixture lies 4 meV per atom below its usual form, which is in space group Fm-3m (COD 1533087).", "The relaxed crystal is itself among the listed phases, one built by analogy with a form of Cs₂CoSiO₄.", "Occupations of the d shells' natural orbitals, out of 1 for each spin, with U = 2.3 eV on Co: Co, majority 1.00 × 2, 0.99 × 3 and minority 1.00, 0.99, 0.11 × 2, 0.09.", "The electrons with a U may settle in several states, and this is the lowest that a search found in this cell."]}, "run_times": {"relaxation_and_ground_state": ["r²SCAN+U single point, 9 runs (16 atoms): from 34 s (45 k-points, light settings) to 1.9 min (45 k-points, spin-polarised, light settings) on 4 vCPUs (Intel Xeon), summing to 14 min.", "r²SCAN+U single point, 12 runs (spin-polarised): from 20 s (32 atoms, 12 k-points, light settings) to 4.7 min (32 atoms, 96 k-points) on 16 vCPUs, summing to 16 min.", "r²SCAN+U search for the lowest filling of the orbitals, 2 runs (spin-polarised, light settings): 49 s (32 atoms, 4 k-points) and 2.4 min (16 atoms, 12 k-points) on 4 vCPUs (Intel Xeon).", "r²SCAN+U relaxation (16 atoms, 45 k-points, spin-polarised, 8 steps): 1.8 min on 16 vCPUs (AMD EPYC).", "r²SCAN+U single point with band energies, 3 runs (32 atoms, spin-polarised): from 1.7 min (12 k-points, bands at 14 k-points) to 9.8 min (96 k-points, bands at 68 k-points) on 16 vCPUs (Intel Xeon), summing to 15 min.", "r²SCAN+U+SOC single point with band energies (32 atoms, 12 k-points, bands at 14 k-points): 12 min on 16 vCPUs (Intel Xeon).", "Together these used 13 vCPU-hours."]}}